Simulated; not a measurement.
{"formula": "ZrTiO4", "space_group": "P1", "property": "effective masses", "method": {"name": "r²SCAN without spin–orbit coupling or phonons, as the bare bands' conductivity masses, averaged over each edge's carriers at 300 K", "program": "The DFT code and BoltzTraP2 26.3.1"}, "notes": ["A carrier's mass is the harmonic mean over directions.", "The distance to the next band is the least at one k-point, among the states within 0.1 eV of the edge.", "Values are capped at 50 mₑ. A heavier mass is only rough, and the interpolation's noise can make it far too light.", "Coordinates of k are in the reciprocal axes of the conventional cell.", "The remaining notes are on the crystal's structure and ground state.", "In a wide-gap oxide of Ti, V, Nb, Ta, Mo or W, the gap in r²SCAN is typically 0 to 15% below the measured edge of absorption, by our tests."], "caution": "Some of these results are doubtful; see the notes after them.", "structure": {"cell": {"a": 4.911, "b": 5.388, "c": 10.003, "alpha": 94.71, "beta": 92.35, "gamma": 91.24}, "sites": [["Zr", "1a", 0, 0, 0], ["Zr", "1a", 0.0196, 0.0174, 0.5008], ["Zr", "1a", 0.4355, 0.5022, 0.0041], ["Zr", "1a", 0.9476, 0.577, 0.7198], ["Ti", "1a", -0.0239, 0.5894, 0.2366], ["Ti", "1a", 0.4733, 0.4774, 0.4781], ["Ti", "1a", 0.4938, 0.1166, 0.7422], ["Ti", "1a", 0.521, 0.0763, 0.2339], ["O", "1a", 0.177, 0.6934, 0.8918], ["O", "1a", 0.2146, 0.665, 0.3951], ["O", "1a", 0.2295, 0.8801, 0.6532], ["O", "1a", 0.177, 0.332, 0.1395], ["O", "1a", 0.2722, 0.8297, 0.145], ["O", "1a", 0.2344, 0.1976, 0.8783], ["O", "1a", 0.237, 0.3633, 0.6153], ["O", "1a", 0.3112, 0.1639, 0.3842], ["O", "1a", 0.6568, 0.1757, 0.0735], ["O", "1a", 0.6657, 0.4201, 0.8334], ["O", "1a", 0.7238, 0.2316, 0.594], ["O", "1a", 0.7102, 0.4109, 0.3192], ["O", "1a", 0.7397, 0.9183, 0.8191], ["O", "1a", 0.7392, 0.7098, 0.5561], ["O", "1a", 0.7993, 0.9163, 0.3145], ["O", "1a", 0.7855, 0.6845, 0.081]], "relaxed_in": "r²SCAN", "starting_structure": "a calculated one from the Materials Project"}, "values": {"electron_mass_mₑ": 7.0, "electron_masses_by_direction_mₑ": {"at 3° from the normal to the bc plane": 2.5, "at 4° from the normal to the ac plane": 46, "at 3° from c": "over 50"}, "electron_density_of_states_mass_mₑ": 9.7, "effective_density_of_conduction_states_at_300_K_per_cm3": 7.5e+20, "conduction_bottom_at": "near k = (0.02, −0.09, 0.26)", "distance_to_the_next_conduction_band_eV": 0.04, "hole_mass_mₑ": 3.6, "hole_masses_by_direction_mₑ": {"at 18° from b": 2.2, "at 12° from a": 3.6, "at 15° from the normal to the ab plane": 9.6}, "hole_density_of_states_mass_mₑ": 3.7, "effective_density_of_valence_states_at_300_K_per_cm3": 1.8e+20, "valence_top_at": "zone-boundary point k = (0, 0, 0.5)", "distance_to_the_next_valence_band_eV": 0.08}, "ground_state": {"method": "r²SCAN", "program": "dft", "energy_above_hull_meV_per_atom": 21, "magnetic_order": "none"}, "notes_on_the_results": {"notes": ["The conduction band comes within 0.02 eV of its bottom at the zone-boundary point k = (0, 0, 0.5) too.", "Electrons, whose edge lies at a point near k = (0.02, −0.09, 0.26): 2.50 mₑ at 3° from the normal to the bc plane, 46.4 at 4° from the normal to the ac plane and 210 at 3° from c, with a harmonic mean of 7.04. Their band comes within 0.02 eV of that edge at the zone-boundary point k = (0, 0, 0.5), where the gap counts as direct. Their density-of-states mass, with all bands and valleys, is 9.66 mₑ. At the edge's own wavevector, the next band lies 0.19 eV higher. Among the states within 0.1 eV of the edge, that vertical distance falls to about 0.04 eV.", "The remaining notes are on the crystal's structure and ground state.", "The crystal's relaxation moved far from the starting structure.", "Another structure of this formula, one from Alexandria in space group P2/c, lies 17 meV per atom below the crystal."], "on_the_method": {"known_error": "We have no test on bands as narrow as its electrons' and holes', whose masses depend strongly on the functional, and whose real carriers often hop as small polarons."}}, "run_times": {"this_property": ["r²SCAN single point with band energies, 5 runs (24 atoms, 40 k-points): from 14 s (bands at 34 k-points) to 46 s (bands at 320 k-points) on 16 vCPUs (AMD EPYC), summing to 2.8 min.", "r²SCAN single point with band energies (24 atoms, 40 k-points, bands at 1 k-point): 20 s on 4 vCPUs (AMD EPYC).", "BoltzTraP2, band interpolation and Boltzmann transport (24 atoms, 10 bands, 400 irreducible k-points): 16 s on 4 vCPUs (AMD EPYC).", "Together these used 47 vCPU-minutes."]}}